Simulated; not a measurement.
{"formula": "Cs2Al2As2O7", "space_group": "Imm2", "property": "electric field gradients and quadrupole couplings", "method": {"name": "r²SCAN", "program": "dft", "known_error": "In our tests on 74 crystals, 83 quadrupole couplings of various elements lay typically 10% from the measured ones, and within 25% four times in five, though small ones can be far off."}, "notes": ["The gradients are for atoms at rest. Vzz is the tensor's principal value of largest size. A coupling is the size of eQVzz/h, for the isotope's tabulated quadrupole moment Q (Stone, IAEA, INDC(NDS)-0833, 2021). A site's number counts its element's sites in the structure's order.", "The remaining notes are on the crystal's structure and ground state.", "The gap in r²SCAN is typically 20 to 30% too narrow, by our tests."], "values": {"sites": {"Cs1": {"Vzz_1e21_V_per_m2": 8.89, "asymmetry": 0.28, "isotope": "133Cs", "quadrupole_coupling_size_MHz": 0.737, "highest_NQR_line_MHz": 0.157}, "Cs2": {"Vzz_1e21_V_per_m2": 13.4, "asymmetry": 0.49, "isotope": "133Cs", "quadrupole_coupling_size_MHz": 1.11, "highest_NQR_line_MHz": 0.233}, "Al": {"Vzz_1e21_V_per_m2": -1.06, "asymmetry": 0.0, "isotope": "27Al", "quadrupole_coupling_size_MHz": 3.77, "highest_NQR_line_MHz": 1.13}, "As": {"Vzz_1e21_V_per_m2": -24.7, "asymmetry": 0.07, "Vzz_axis": "at 59° to its shortest bond (to O)", "isotope": "75As", "quadrupole_coupling_size_MHz": 185, "highest_NQR_line_MHz": 92.8}, "O1": {"Vzz_1e21_V_per_m2": 3.44, "asymmetry": 0.05, "isotope": "17O", "quadrupole_coupling_size_MHz": 2.13, "highest_NQR_line_MHz": 0.639}, "O2": {"Vzz_1e21_V_per_m2": 9.29, "asymmetry": 0.19, "isotope": "17O", "quadrupole_coupling_size_MHz": 5.75, "highest_NQR_line_MHz": 1.71}, "O3": {"Vzz_1e21_V_per_m2": 9.46, "asymmetry": 0.17, "isotope": "17O", "quadrupole_coupling_size_MHz": 5.86, "highest_NQR_line_MHz": 1.75}}}, "structure": {"cell": {"a": 5.485, "b": 10.058, "c": 8.894}, "sites": [["Cs", "2a", 0, 0, 0], ["Cs", "2b", 0, 0.5, 0.1463], ["Al", "4d", 0, 0.162, 0.406], ["As", "4d", 0, 0.2984, 0.7269], ["O", "2a", 0, 0, 0.3429], ["O", "4d", 0, 0.1608, 0.6049], ["O", "8e", 0.2433, 0.2464, 0.8437]], "relaxed_in": "r²SCAN", "starting_structure": "a calculated one from the Materials Project"}, "ground_state": {"method": "r²SCAN", "program": "dft", "energy_above_hull_meV_per_atom": 0, "magnetic_order": "none"}, "notes_on_the_results": {"notes": ["Among the atoms of As, Vzz lies along 2 different directions.", "By Löwdin's projections, As's p orbital along the axis of Vzz holds 1.01 electrons, and the two across it 0.59 each on average. These counts move charge from anions to cations, so they compare only between sites with like neighbours, and to about 0.03 electron. In our tests such counts followed large changes of a gradient, but not always those of about 10%."]}, "run_times": {"this_property": ["r²SCAN single point with electric field gradients (13 atoms, 192 k-points): 23 s on 4 vCPUs (AMD EPYC).", "r²SCAN single point (13 atoms, 192 k-points): 19 s on 4 vCPUs (AMD EPYC).", "Together these used 2.8 vCPU-minutes."]}}